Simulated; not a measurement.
{"formula": "C12H34Gd2N2O26P4", "space_group": "P-1", "property": "magnetic ground state among collinear orders", "method": {"name": "r²SCAN+rVV10", "program": "dft", "known_error": "On compounds whose moments are Gd's in our tests, it told rightly whether a magnet has a net moment or is an antiferromagnet in 74 of 88, and gave a net moment to 14 of the 68 antiferromagnets. Its competing phases and elements may have used any of our builds. Put on one zero, their energies agreed within 0.13 meV per atom in nine of ten, but about one magnetic run in fifty ended in another state."}, "notes": ["The formula unit of a net moment is GdC₆P₂O₁₃NH₁₇.", "The moments are spins alone, and a site's is that within a sphere whose radius is about 0.4 of its atom's shortest bond.", "This is the lowest state found from 16 collinear starts.", "The gap in r²SCAN+rVV10 is typically 20 to 30% too narrow, by our tests."], "caution": "Some of these results are doubtful; see the notes after them.", "values": {"magnetic_order": "ferromagnetic", "kind_of_order_is_decided_in_this_method": false, "net_moment_μB_per_formula_unit": 7.0, "magnetisation_T": 0.22, "site_moments_μB": {"Gd": 6.87}}, "structure": {"cell": {"a": 9.333, "b": 9.57, "c": 9.572, "alpha": 106.84, "beta": 98.37, "gamma": 110.51}, "sites": [["N", "2i", 0.2397, 0.3311, 0.1878], ["H", "2i", 0.0462, 0.1092, 0.1244], ["H", "2i", 0.1074, 0.235, 0.9597], ["H", "2i", 0.1586, 0.1876, 0.3132], ["H", "2i", 0.1714, 0.3897, 0.2341], ["H", "2i", 0.2536, 0.896, 0.909], ["H", "2i", 0.2347, 0.6581, 0.8137], ["H", "2i", 0.3132, 0.2864, 0.9859], ["H", "2i", 0.3267, 0.4714, 0.4896], ["H", "2i", 0.3507, 0.07, 0.6637], ["H", "2i", 0.3831, 0.7929, 0.7979], ["H", "2i", 0.4255, 0.8245, 0.5588], ["H", "2i", 0.4003, 0.3217, 0.4553], ["H", "2i", 0.4352, 0.8229, 0.3951], ["H", "2i", 0.4356, 0.5515, 0.2845], ["H", "2i", 0.473, 0.7202, 0.1254], ["H", "2i", 0.4843, 0.3838, 0.2375], ["H", "2i", 0.494, 0.043, 0.7483], ["Gd", "2i", 0.0891, 0.7257, 0.3176], ["C", "2i", 0.0313, 0.4433, 0.4525], ["C", "2i", 0.0825, 0.0417, 0.5587], ["C", "2i", 0.1681, 0.1689, 0.1976], ["C", "2i", 0.226, 0.3248, 0.0283], ["C", "2i", 0.406, 0.432, 0.2879], ["C", "2i", 0.4184, 0.4387, 0.4493], ["P", "2i", 0.2433, 0.5154, 0.0118], ["P", "2i", 0.2624, 0.0304, 0.1493], ["O", "2i", 0.03, 0.327, 0.4873], ["O", "2i", 0.081, 0.48, 0.3474], ["O", "2i", 0.1063, 0.1582, 0.6734], ["O", "2i", 0.1523, 0.4733, 0.8506], ["O", "2i", 0.1586, 0.8878, 0.1798], ["O", "2i", 0.1815, 0.9833, 0.5269], ["O", "2i", 0.1882, 0.5962, 0.1382], ["O", "2i", 0.2401, 0.9937, 0.9753], ["O", "2i", 0.2704, 0.7585, 0.7951], ["O", "2i", 0.3614, 0.7891, 0.4553], ["O", "2i", 0.4227, 0.6204, 0.0304], ["O", "2i", 0.4361, 0.1043, 0.2378], ["O", "2i", 0.4629, 0.1248, 0.7279]], "relaxed_in": "r²SCAN+rVV10", "starting_structure": "a measured one from the Crystallography Open Database"}, "ground_state": {"method": "r²SCAN+rVV10", "program": "dft", "energy_above_hull_meV_per_atom": 134}, "notes_on_the_results": {"notes": ["The lowest orders that were compared lie within 1 meV per magnetic atom of each other, so in this method the crystal would order only below about 10 K, if at all, unless other pairs of spins couple more strongly.", "The magnetic order is undecided, since the lowest states are too close to rank with confidence. One of them has opposed spins and no net moment, and the values are for another."]}}